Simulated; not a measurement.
{"formula": "Ni2ZrSn", "space_group": "Fm-3m", "property": "relaxed structure and ground state", "method": {"name": "MS2", "program": "VASP 6.6.1", "in_general": "The crystal is relaxed with density functional theory in VASP, a plane-wave PAW code, using MS2, a meta-GGA functional, with spin. DFT starts from a learned potential's guess (PET-MAD or PET-OMat) where that lies near the starting structure, and from the starting structure too where the guess goes far. A few collinear magnetic orders are tried wherever a moment survives, and the relaxation keeps the starting symmetry unless such an order lowers it. All this is at 0 K, for perfectly ordered crystals, without zero-point energy, spin–orbit coupling, a Hubbard U or long-range dispersion forces. VASP gives the energies, forces and stresses, and our own optimiser moves the atoms and the cell, with the stress corrected for the finite cutoff. In our tests, runs on one structure settled in states up to 0.17 eV per atom apart, and volumes were up to 8% too small."}, "values": {"volume_Å3_per_atom": 15.19, "density_g_per_cm3": 8.95, "formation_energy_eV_per_atom": -0.523, "band_gap_eV": 0.0, "magnetic_order": "none"}, "structure": {"cell": {"a": 6.24}, "sites": [["Ni", "8c", 0.25, 0.25, 0.25], ["Zr", "4a", 0, 0, 0], ["Sn", "4b", 0.5, 0.5, 0.5]], "relaxed_in": "MS2", "starting_structure": "a measured one from the Crystallography Open Database", "before_relaxation": {"space_group": "Fm-3m", "cell": {"a": 6.276}, "sites": [["Ni", "8c", 0.25, 0.25, 0.25], ["Zr", "4a", 0, 0, 0], ["Sn", "4b", 0.5, 0.5, 0.5]]}}, "measured": ["Measured at an unlisted temperature: a = 6.276 Å (Journal of Magnetism and Magnetic Materials 30, 374, 1983; COD 1539558). The relaxed volume is 1.7% smaller."], "notes_on_the_results": {"notes": ["Relaxed Ni₂ZrSn: space group Fm-3m, 4 atoms in the primitive cell, 15.19 Å³ per atom, 8.95 g/cm³", "Neighbours: Ni has 4 Zr at 2.70 Å, 4 Sn at 2.70 Å and 6 Ni at 3.12 Å. Zr has 8 Ni at 2.70 Å and 6 Sn at 3.12 Å. Sn has 8 Ni at 2.70 Å and 6 Zr at 3.12 Å.", "Formation energy: −0.523 eV per atom, from ferromagnetic fcc Ni (space group Fm-3m), hcp Zr (space group P6_3/mmc) and white Sn (space group I4_1/amd; MS2 puts this form 43 meV per atom lower than grey Sn).", "Magnetism: no moments. No lower state came from starting with parallel spins.", "Band gap (MS2): none, so it is a metal. The density of states at the Fermi level, averaged over about 0.1 eV, is 0.52 per eV per atom."]}, "run_times": {"this_calculation": ["VASP, MS2 single point, 4 runs (4 atoms, light settings): from 64 s (7×7×7 k-mesh) to 5.4 min (7×7×7 k-mesh, spin-polarised) on 4 vCPUs, summing to 13 min.", "The learned potential PET-OMat, finite-difference Hessian to precondition DFT's relaxation, 2 runs (4 atoms): 10 to 15 s each on 4 vCPUs (Intel Xeon).", "VASP, MS2 relaxation (4 atoms, 7×7×7 k-mesh, 3 steps): 4.8 min on 4 vCPUs (AMD EPYC).", "VASP, MS2 relaxation (4 atoms, 12×12×12 k-mesh, 3 steps): 5.7 min on 16 vCPUs (AMD EPYC).", "VASP, MS2 single point with band energies (4 atoms, 9×9×9 k-mesh, bands at 72 k-points): 6.0 min on 4 vCPUs (Intel Xeon).", "Together these used 3.1 vCPU-hours."]}}